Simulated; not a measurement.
{"formula": "As2SeS2", "space_group": "P2_1/c", "property": "relaxed structure and formation energy", "method": {"name": "r²SCAN+rVV10", "program": "dft", "known_error": "On layered crystals in our tests, it missed measured formation enthalpies by 0.08 eV per atom and volumes by 1.9% on average. Its competing phases and elements may have used any of our builds. Put on one zero, their energies agreed within 0.13 meV per atom in nine of ten, but about one magnetic run in fifty ended in another state."}, "notes": ["The hull is built from a list of measured and predicted phases of these elements, in the same method. Most of those were relaxed by a learned potential and then loosely by DFT, which in a few left the potential's cell as it was.", "A label such as As1 counts that element's sites, in the structure's order.", "The formation energy is relative to grey As, trigonal Se and orthorhombic S₈.", "The gap in r²SCAN+rVV10 is typically 20 to 30% too narrow, by our tests."], "values": {"formation_energy_eV_per_atom": -0.15, "energy_above_hull_meV_per_atom": 20, "cohesive_energy_eV_per_atom": 3.15, "band_gap_eV": 1.23, "gap_is_direct": false, "least_direct_gap_eV": 1.38, "density_g_per_cm3": 4.04, "volume_Å3_per_atom": 24.11, "magnetic_order": "none", "dimensions_of_bonding": 2, "is_polar": false, "nearest_neighbours_Å": {"As–S": 2.26, "As–Se": 2.45}, "neighbours": {"As1": "2 S at 2.26 and 2.31 Å and 1 Se at 2.45 Å [AsS₂Se trigonal pyramid]", "As2": "2 S at 2.26 and 2.29 Å and 1 Se at 2.45 Å [AsS₂Se trigonal pyramid]", "Se": "2 As at 2.45 Å (98° apart)", "S1": "2 As at 2.26 and 2.31 Å (105° apart)", "S2": "2 As at 2.26 and 2.29 Å (103° apart)"}, "lowest_mixture_of_other_formulas": [{"formula": "As2S3", "space_group": "P2_1/c", "share_of_atoms": 0.5, "formation_energy_eV_per_atom": -0.172, "structure_is_from": "the Materials Project"}, {"formula": "As2Se2S", "space_group": "P1", "share_of_atoms": 0.5, "formation_energy_eV_per_atom": -0.152, "structure_is_from": "our own calculations"}], "energy_above_that_mixture_meV_per_atom": 12}, "measured": ["Measured on As2S2Se (amorphous): optical gap 1.79 eV (298 K, glass; edge at 15% transmission, 0.178 cm thick (absorption about 8 cm-1), optical transmission).", "Measured on As40S40Se20 (amorphous): optical gap 2.1 eV."], "structure": {"cell": {"a": 4.483, "b": 9.458, "c": 11.921, "beta": 107.48}, "sites": [["As", "4e", 0.053, 0.1288, 0.2785], ["As", "4e", 0.2881, 0.673, 0.9833], ["Se", "4e", 0.1802, 0.0825, 0.6633], ["S", "4e", 0.0602, 0.7044, 0.5987], ["S", "4e", 0.3688, 0.6313, 0.3831]], "relaxed_in": "r²SCAN+rVV10", "before_relaxation": {"source": "a calculated one from the Alexandria database", "space_group": "P2_1/c", "cell": {"a": 5.322, "b": 9.725, "c": 11.859, "beta": 104.33}, "sites": [["As", "4e", 0.0371, 0.1353, 0.2749], ["As", "4e", 0.2408, 0.6632, 0.9768], ["Se", "4e", 0.1514, 0.0753, 0.6613], ["S", "4e", 0.0258, 0.7107, 0.5849], ["S", "4e", 0.3327, 0.6531, 0.3693]]}}, "notes_on_the_results": {"notes": ["DFT reaches this structure both by itself and after a learned potential has taken the relaxation's first steps. No distortion of lower symmetry was looked for, except any that an order of spins or orbitals brings, so the crystal may be unstable against one.", "Through its 1 Se and 2 S, each As shares corners with 3 As (As–S/Se–As 98 to 105°).", "The strongest bonds, judged by their lengths, form layers, and the shortest contact between those is S–S at 3.45 Å.", "The crystal lies 20 meV per atom above another structure of this formula, one from our own calculations in space group P2_1/c too but with its atoms arranged differently. That structure has a formation energy of −0.170 eV per atom and 24.3 Å³ per atom, and is listed with 20 atoms in its primitive cell. On its own mesh of k-points, that structure's gap is 1.9 eV in r²SCAN+rVV10.", "No moments survive from a start with parallel spins.", "The band gap is indirect, from the zone-boundary point k = (0.5, 0, 0) to Γ. The least direct gap lies at Γ. Here k is in the reciprocal axes of the conventional cell."]}, "run_times": {"relaxation_and_ground_state": ["The learned potential PET-MAD, first guess at the structure, which DFT may not use (20 atoms): 14 s on 4 vCPUs (Intel Xeon).", "r²SCAN+rVV10 single point, 2 runs (20 atoms, spin-polarised): 17 s (20 k-points) and 28 s (16 k-points) on 4 vCPUs (Intel Xeon 6975P-C).", "r²SCAN+rVV10 relaxation, 4 runs (20 atoms): from 28 s (12 k-points, 8 steps) to 46 s (84 k-points, 2 steps) on 4 vCPUs, summing to 2.4 min.", "r²SCAN+rVV10 single point with band energies, 2 runs (20 atoms, 20 k-points): 34 s (bands at 63 k-points) and 66 s (bands at 19 k-points) on 4 vCPUs (AMD EPYC).", "Together these used 20 vCPU-minutes."]}}